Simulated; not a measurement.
{"formula": "K3Pr2PmSe6", "space_group": "C2/m", "property": "refractive index and optical absorption", "method": {"name": "r²SCAN+rVV10 by independent particles, moved to HSE06's gap, without excitons, local fields, phonons or spin–orbit coupling", "program": "our DFT code", "known_error": "We have no test with 4f electrons held in the core, and in our tests on 54 other crystals with direct gaps over 1.2 eV, it missed the refractive index measured below the gap by 3% on average."}, "notes": ["The 4f electrons of Pr and Pm are held in the core, so every transition from or to them is missing, and the real crystal can absorb light below these onsets.", "The onsets share the error of HSE06's gap. In our tests on six semiconductors with 4f electrons in the core, HSE06's gap was narrower than the measured one, mostly an edge of absorption, by 0.35 eV on average and by up to 0.6.", "Coordinates of k are in the reciprocal axes of the conventional cell.", "The remaining notes are on the crystal's structure and ground state.", "Pr and Pm are calculated as trivalent, with their 4f electrons held in the core, so those moments and levels are left out. Their PAW files are pslibrary's, regenerated with an added f projector that was set by agreement with VASP.", "The gap in r²SCAN+rVV10 is usually too narrow, but the 4f levels that are left out, above all Pr's and Tb's, can really lie inside a wide gap, and make the real one narrower still."], "values": {"refractive_index_at_long_wavelengths": 2.29, "electronic_permittivity": 5.26, "refractive_index_at_589_nm": 2.46, "refractive_index_at_589_nm_by_polarisation": {"perpendicular to the ab plane": 2.33, "along b": 2.52, "along a": 2.52}, "birefringence_at_long_wavelengths": 0.14, "birefringence_at_589_nm": 0.195, "abbe_number": 9.5, "onset_of_direct_absorption_at_1_per_μm_eV": 3.21, "onset_above_band_gap_eV": 0.58, "onset_of_direct_absorption_at_10_per_μm_eV": 3.33, "direct_absorption_at_589_nm_per_μm": 0, "efficiency_of_an_ideal_solar_cell_0.5_μm_thick_by_direct_absorption_percent": 2.2}, "structure": {"cell": {"a": 7.491, "b": 12.976, "c": 7.972, "beta": 108.26}, "sites": [["K", "2a", 0, 0, 0], ["K", "4g", 0, 0.3327, 0], ["Pr", "4h", 0, 0.1665, 0.5], ["Pm", "2d", 0, 0.5, 0.5], ["Se", "4i", 0.242, 0, 0.7152], ["Se", "8j", 0.2366, 0.3351, 0.715]], "relaxed_in": "r²SCAN+rVV10", "starting_structure": "a calculated one from the Alexandria database"}, "ground_state": {"method": "r²SCAN+rVV10", "program": "our DFT code", "energy_above_hull_meV_per_atom": 1, "magnetic_order_without_4f_moments": "none"}, "notes_on_the_results": {"notes": ["Every transition is moved up by 0.50 eV, which makes the least direct gap 3.05 eV, as in HSE06. The band gap in HSE06 is 2.63 eV, and without phonons nothing is absorbed between the two.", "The transition across r²SCAN+rVV10's least direct gap, at a point near k = (0, 0.84, 0), is forbidden or nearly so: its Kane energy 2|p|²/m is under 0.01 eV. The first transition at that point whose mean Kane energy is 1 eV or more lies 0.33 eV higher.", "Some polarisation reaches 1 per μm at 3.20 eV, and at 3.28 eV all of them do, a spread of 0.08 eV. The first polarisation lies along a and the last perpendicular to the ab plane, 89° apart.", "Up to 10 eV, the mean ε₂, smoothed by 0.1 eV, has peaks of 8.4 at 3.9 eV, 9.3 at 6.6 eV and 7.6 at 7.4 eV.", "Sunlight (AM1.5G) offers 4.7 mA/cm² above the band gap of 2.63 eV, of which a film 500 nm thick on a mirror, with no reflection at its front, absorbs 1.1 by direct transitions. With only the radiative loss of a perfect absorber with that gap, a film's efficiency would be 2.2%. With so indirect a gap a real film also absorbs with a phonon's help, as silicon does, and could be far more efficient."]}, "run_times": {"this_property": ["Our DFT code, HSE06 single point with band energies (12 atoms, 3×3×3 k-mesh, bands at 7 k-points): 3.2 min on 16 vCPUs (Intel Xeon).", "Our DFT code, r²SCAN+rVV10 single point with independent-particle optics (12 atoms, 45 k-points, 158 bands, k·p interpolation between the k-points): 2.0 min on 4 vCPUs (Intel Xeon).", "Our DFT code, r²SCAN+rVV10 single point with independent-particle optics (12 atoms, 45 k-points, 1 k-point for the optics, 42 empty bands): 62 s on 4 vCPUs (Intel Xeon).", "Together these used 63 vCPU-minutes."]}}